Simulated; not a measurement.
{"formula": "BaCa2V2O8", "space_group": "R-3", "property": "surface energy and band edges", "of": {"face": "(0 0 0 1)", "termination": "Ca, with 3 O at 0.55 Å beneath it as cut"}, "method": {"name": "r²SCAN on a slab, with HSE06 for the band edges that are marked so", "program": "dft", "known_error": "In our tests on ten faces, ionisation energies were on average 0.4 eV off in HSE06 and 0.8 in r²SCAN, and up to 1.1 and 1.7 too low (MgO), and seven faces' affinities 0.3 and 0.4 eV off on average, and up to 0.9 and 1.2; the surface energy is untested."}, "notes": ["The cut breaks 22.4 Ca–O (2.52 Å) bonds per nm², for the two new faces together.", "The slab is bare and stoichiometric. A learned potential (PET-OMat) chose its cut and starting positions, from which r²SCAN relaxed it, with its middle held. A reconstruction may have been missed.", "The remaining notes are on the crystal's structure and ground state.", "In our tests on thirteen oxides of pentavalent V, the gap in r²SCAN was from 13% narrower than the measured one to 30% wider, and more often wider."], "structure": {"cell": {"a": 5.562, "c": 19.838}, "sites": [["Ba", "3a", 0, 0, 0], ["Ca", "6c", 0, 0, 0.199], ["V", "6c", 0, 0, 0.4115], ["O", "6c", 0, 0, 0.3264], ["O", "18f", 0.0096, 0.4191, 0.2269]], "relaxed_in": "r²SCAN", "starting_structure": "a calculated one from the Open Quantum Materials Database", "slab": {"atoms": 39, "thickness_A": 19.8, "surface_cell": {"a": 5.56, "b": 5.56, "gamma": 120.0}}}, "values": {"surface_energy_J_per_m2": 0.68, "ionisation_energy_eV": 5.78, "electron_affinity_eV": 1.64, "ionisation_energy_hse06_eV": 6.5, "electron_affinity_hse06_eV": 1.12, "gap_at_face_eV": 4.15, "tensile_surface_stress_averaged_over_directions_N_per_m": -0.9, "outer_atoms_move_out_from_slab_middle_A": {"Ca": -0.31}}, "ground_state": {"method": "r²SCAN", "program": "dft", "energy_above_hull_meV_per_atom": 0, "magnetic_order": "none"}, "run_times": {"this_property": ["The learned potential PET-OMat, first guess at the structure, which DFT may not use (13 atoms): 11 s on 4 vCPUs (AMD EPYC).", "The learned potential PET-OMat, screening and relaxations of candidate slabs, 3 runs (at most 128 atoms): from 60 s (1 face) to 12 min (16 faces) on 16 vCPUs, summing to 14 min.", "r²SCAN relaxation in a fixed cell, 6 runs (cell with vacuum): from 6 s (26 atoms, 9 k-points, 5 steps) to 35 s (65 atoms, 9 k-points, 7 steps) on 16 vCPUs (AMD EPYC), summing to 2.2 min.", "r²SCAN single point, 6 runs: from 8 s (13 atoms, 4×4×4 k-mesh) to 21 s (39 atoms, 16 k-points, cell with vacuum) on 4 vCPUs (AMD EPYC), summing to 75 s.", "r²SCAN single point, 6 runs (cell with vacuum): from 11 s (39 atoms, 6 k-points) to 36 s (78 atoms, 8 k-points) on 16 vCPUs (AMD EPYC), summing to 2.2 min.", "r²SCAN single point with band energies, 3 runs (cell with vacuum): from 18 s (39 atoms, 16 k-points, bands at 14 k-points) to 58 s (78 atoms, 8 k-points, bands at 22 k-points) on 16 vCPUs (AMD EPYC), summing to 2.0 min.", "r²SCAN single point with band energies, 2 runs (13 atoms, bands at 1 k-point): 5 s (32 k-points) and 6 s (50 k-points) on 4 vCPUs (AMD EPYC).", "HSE06 single point with band energies (13 atoms, 32 k-points, bands at 4 k-points): 14 s on 16 vCPUs (AMD EPYC).", "HSE06 single point, 3 runs (cell with vacuum): from 17 s (26 atoms, 9 k-points) to 93 s (52 atoms, 6 k-points) on 16 vCPUs (AMD EPYC), summing to 2.7 min.", "Together these used 6.4 vCPU-hours.", "These runs were for 3 cuts of its faces together."]}}